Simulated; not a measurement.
{"formula": "Sr3Mg2Cu2As4", "space_group": "P-3m1", "property": "point defect", "of": {"defect": "Mg vacancy"}, "method": {"name": "r²SCAN supercell at one k-point, searched from several starting structures in PBEsol, corrected for its size, and set against HSE06's band edges", "program": "VASP 6.6.1, with our DFT code for the band edges and the permittivity, and pydefect 0.10.1 for the correction"}, "notes": ["Charges from +2 to −2 were calculated, in a supercell of 77 atoms whose images lie 11.4 Å apart. There, at one mean-value k-point, away from Γ, VASP relaxed 19 defect structures with PBEsol, and then, with r²SCAN, the best at each charge that the defect held. A relaxation stops, often at its first step in the second functional, once it is predicted to gain under 4 meV more in the first or 8 meV in the second, and that gain is counted. One that runs out of steps may have up to 50 meV left. The size correction (after Kumagai and Oba) uses a static permittivity of 15.8 to 16.1 by axis.", "At a charge of 0 or above, the vacancy's holes can bond the anions around it in many ways. So further starting structures brought those anions together, or moved one towards the empty site. The most promising new structures, if any, were also relaxed in r²SCAN, and count where it finds them clearly lower. A still lower one isn't ruled out."], "caution": "Some of these results are doubtful; see the notes after them.", "values": {"host_band_gap_eV": 1.0, "stable_charges": [0, -1, -2], "further_charges_may_be_stable": true, "transition_levels": [{"charges": "0/-1", "above_valence_band_eV": 0.02, "below_conduction_band_eV": 0.98, "kind": "shallow acceptor"}, {"charges": "-1/-2", "above_valence_band_eV": 0.06, "below_conduction_band_eV": 0.94, "kind": "shallow acceptor"}], "formation_energy_with_fermi_level_at_valence_band_top_eV": {"0": 1.12, "-1": 1.14, "-2": 1.2}, "formation_energy_with_fermi_level_in_mid_gap_eV": 0.2, "growth_for_these_energies": {"favours_the_defect": "most", "chemical_potentials_from_elements_at_0_K_eV": {"Mg": -1.51}, "in_equilibrium_with": ["the phases into which the crystal would decompose, in its place", "solid SrMg₂As₂ from the Materials Project", "solid Sr₃As₄ from the Materials Project", "solid SrAs₃ from the Materials Project"]}, "opposite_growth": {"chemical_potentials_from_elements_at_0_K_eV": {"Mg": -0.72}, "in_equilibrium_with": ["the phases into which the crystal would decompose, in its place", "elemental Cu", "solid SrCuAs from the Materials Project", "solid Sr₂MgAs₂ from OQMD"], "adds_to_formation_energy_eV": 0.79}}, "structure": {"cell": {"a": 4.317, "c": 15.979}, "sites": [["Sr", "1a", 0, 0, 0], ["Sr", "2c", 0, 0, 0.265], ["Mg", "2d", "1/3", "2/3", 0.4405], ["Cu", "2d", "1/3", "2/3", 0.867], ["As", "2d", "1/3", "2/3", 0.1325], ["As", "2d", "1/3", "2/3", 0.6113]], "relaxed_in": "r²SCAN", "starting_structure": "a calculated one from the Alexandria database"}, "ground_state": {"method": "r²SCAN", "program": "our DFT code", "energy_above_hull_meV_per_atom": 7, "magnetic_order": "none"}, "notes_on_the_results": {"notes": ["Aligned by the mean electrostatic potential, HSE06's valence-band top lies 0.31 eV below r²SCAN's, and its conduction-band bottom 0.11 eV above r²SCAN's, whose gap is 0.58 eV with the supercell's settings. Unless it is said below, a deep level stays put while those edges move, so its depth changes by that edge's shift.", "The level (0/−1) is shallow: no deeper state of its hole was found by a search that began in PBEsol, and a hydrogen-like model with a calculated band mass of 0.3 free-electron masses binds it by roughly 0.016 eV. The level (−1/−2) is shallow: no deeper state of its hole was found by a search that began in PBEsol, and a hydrogen-like model with a calculated band mass of 0.3 free-electron masses binds it by roughly 0.063 eV.", "At a charge of −2, its 4 nearest As (at first 2.63 to 2.73 Å away) move by 0.1 to 0.3 Å outwards, and its 3 nearest Mg (at first 3.14 Å away) move about 0.25 Å inwards.", "These energies put the crystal 7 meV per atom above its competing phases of other formulas, which is within the functional's error, so it is taken as level with them, which narrows the chemical potentials' range or fixes them.", "With the Fermi level at the conduction-band bottom, Cu on Mg's site and a distant vacancy of Cu together cost 0.6 eV less, so there this vacancy may turn into such a pair.", "With the Fermi level at the valence-band top, the formation energy is 4.02 eV at a charge of +2 and 4.02 eV at +1. By these runs those charges are never stable, and in a larger cell the defect may not keep them.", "With the Fermi level less than 0.40 eV below the conduction-band bottom its energy is below zero, so it would form until it had pushed the Fermi level back.", "The remaining notes are on the crystal's structure and ground state.", "At its size, the gap in r²SCAN is typically 20 to 40% too narrow, by our tests, and can be under half the real one."], "on_the_method": {"known_error": "This sort of defect wasn't checked systematically, but donors' levels deeper than 0.1 eV were 0.4 eV from measured ones on average, and anion vacancies' 0.6 eV; formation energies were 0.5 eV off for Schottky and Frenkel pairs, nearly all in halides, and a like calculation of neutral oxygen vacancies was 0.8 eV off."}}, "run_times": {"this_property": ["Our DFT code, r²SCAN single point (11 atoms, 54 k-points): 9 s on 4 vCPUs (AMD EPYC).", "Our DFT code, HSE06 single point with band energies, 2 runs (11 atoms, 98 k-points, bands at 1 k-point): 71 to 73 s each on 16 vCPUs (AMD EPYC).", "Our DFT code, r²SCAN single point with band energies (11 atoms, 98 k-points, bands at 4 k-points): 9 s on 4 vCPUs (AMD EPYC).", "Our DFT code, r²SCAN DFPT Γ-point phonons, permittivity and Born charges with their ground state (11 atoms, 98 k-points, 242-point k-mesh for the density and further k-points of its own for the field's response): 2.4 min on 16 vCPUs (AMD EPYC).", "pydefect, finite-size charge corrections, 16 runs: 2 to 3 s each on 4 vCPUs (AMD EPYC), summing to 41 s.", "Its runs, timed or not, include those on the perfect crystal, and any on an element, but not those behind its hull of competing phases."]}}